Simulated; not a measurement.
{"formula": "Sr2CuH6", "space_group": "I4/mmm", "property": "Bader charges", "method": {"name": "r²SCAN, with Bader's analysis of the density", "program": "our DFT code", "known_error": "In our tests on over 100 crystals, our DFT code's and VASP's mean charges of an element differed by 0.01 e in the median, and by about 0.3 e at most, in perchlorates, where our DFT code's match a calculation with all the electrons."}, "notes": ["Sites are numbered by element in the order of the structure's list, and are given only where an element's atoms differ by 0.05 e or more.", "A Bader charge is not an oxidation state: in a salt it's usually smaller, and in an alloy it also counts how the atoms share the space.", "Our own script averages the atoms' charges, and gives any maximum of the density on a bond between two like atoms of a non-metal or metalloid to those atoms.", "Electrons between the atoms, as in an electride, count as an atom's unless the density has a maximum there."], "structure": {"cell": {"a": 3.821, "c": 13.776}, "sites": [["Sr", "4e", 0, 0, 0.3558], ["Cu", "2a", 0, 0, 0], ["H", "4c", 0, 0.5, 0], ["H", "4d", 0, 0.5, 0.25], ["H", "4e", 0, 0, 0.1137]], "relaxed_in": "r²SCAN", "starting_structure": "a calculated one from the Materials Project"}, "values": {"mean_charges_e": {"Sr": 1.48, "Cu": 0.28, "H": -0.54}, "charges_of_unlike_sites_e": {"H1": -0.46, "H2": -0.71, "H3": -0.45}, "mean_basin_volumes_Å3": {"Sr": 17.7, "Cu": 13.2, "H": 8.7}}, "ground_state": {"method": "r²SCAN", "program": "our DFT code", "energy_above_hull_meV_per_atom": 40, "magnetic_order": "none"}, "notes_on_the_results": {"notes": ["The remaining notes are on the crystal's structure and ground state.", "The crystal's relaxation began in space group Cmce with 18 atoms in the primitive cell, and ended within 0.03 Å of the higher symmetry of space group I4/mmm."]}, "run_times": {"this_property": ["Our DFT code, r²SCAN single point with Bader charges (9 atoms, 972 k-points): 8 s on 4 vCPUs (AMD EPYC)."]}}